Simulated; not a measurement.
{"formula": "ZnSc2VO6", "space_group": "P1", "property": "electronic permittivity and Born charges", "method": {"name": "HSE06 perturbation theory, with the ions held, on the structure from r²SCAN+U (U = 1 eV on V), in its magnetic order", "program": "dft", "known_error": "In our tests of HSE06 on 15 magnetic insulators, beside four in which it gave no value or didn't finish, the electronic permittivity was typically 6% from the measured one, and no crystal's mean error was much over 10%, except in two compounds of Eu, whose values were 20 and 51% too high."}, "notes": ["The indices and the reflectance, at normal incidence, hold well below the gap and above the vibrations, and the polarisability is by Clausius and Mossotti's relation. A single permittivity is a mean over directions, and the single index and the reflectance follow from the mean electronic permittivity. The principal indices are listed lowest first, and the birefringence is their spread.", "Tensors have x along a and y in the plane of a and b, and a Born tensor is that of the atom at its site's listed position, with a row for each direction of the field. An element's sites are numbered in the structure's order.", "The structure's stability wasn't tested in HSE06.", "The remaining notes are on the crystal's structure and ground state.", "r²SCAN+U can choose the wrong magnetic order, or give one to a crystal that really has none.", "A U can give moments to a compound with one d electron that really has none, as it does the metal SrVO₃, and VO₂, whose ions really pair."], "caution": "Some of these results are doubtful; see the notes after them.", "structure": {"cell": {"a": 5.155, "b": 5.199, "c": 5.548, "alpha": 91.34, "beta": 117.37, "gamma": 119.05}, "sites": [["Zn", "1a", 0, 0, 0], ["Sc", "1a", 0.4538, 0.2141, 0.6668], ["Sc", "1a", 0.467, 0.7329, 0.1753], ["V", "1a", 0.0479, 0.5213, 0.5556], ["O", "1a", 0.2429, 0.7928, 0.3738], ["O", "1a", 0.2501, 0.9145, 0.8585], ["O", "1a", 0.5307, 0.6151, 0.8437], ["O", "1a", 0.6171, 0.4392, 0.3787], ["O", "1a", 0.9596, 0.3259, 0.8484], ["O", "1a", 0.9642, 0.1485, 0.358]], "relaxed_in": "r²SCAN+U (U = 1 eV on V)", "starting_structure": "a calculated one from the Alexandria database"}, "values": {"electronic_permittivity": 4.54, "refractive_index": 2.13, "principal_refractive_indices": [2.082, 2.123, 2.187], "birefringence": 0.105, "reflectance_below_the_gap": 0.13, "electronic_polarisability_Å3_per_formula_unit": 14.1, "electronic_permittivity_tensor": [[4.76, 0.06, 0.05], [0.06, 4.52, 0.01], [0.05, 0.01, 4.34]], "born_charges_e": [{"site": "Zn", "mean": 2.5, "tensor": [[2.59, 0.28, -0.04], [-0.25, 2.47, -0.03], [-0.06, -0.02, 2.45]]}, {"site": "Sc1", "mean": 3.8, "tensor": [[4.27, -0.05, 0], [0.03, 4.27, 0.1], [0.13, 0.12, 2.87]]}, {"site": "Sc2", "mean": 4.06, "tensor": [[4.0, -0.2, 0.03], [0.4, 3.67, -0.01], [-0.08, -0.03, 4.51]]}, {"site": "V", "mean": 4.69, "tensor": [[5.41, 0.12, 0.35], [0.19, 4.49, -0.07], [0.4, -0.03, 4.17]]}, {"site": "O1", "mean": -2.6, "tensor": [[-2.58, -0.43, 0.88], [-0.53, -2.93, 0.58], [1.02, 0.55, -2.28]]}, {"site": "O2", "mean": -2.39, "tensor": [[-2.02, 0.16, 0.42], [0.21, -2.74, 0.14], [0.42, 0.14, -2.41]]}, {"site": "O3", "mean": -2.55, "tensor": [[-2.99, 0.31, -0.18], [0.31, -2.16, -0.45], [-0.23, -0.46, -2.51]]}, {"site": "O4", "mean": -2.58, "tensor": [[-3.63, -0.06, -1.09], [-0.2, -2.0, 0.3], [-1.21, 0.39, -2.12]]}, {"site": "O5", "mean": -2.41, "tensor": [[-2.48, -0.54, -0.34], [-0.51, -2.41, 0.29], [-0.34, 0.34, -2.34]]}, {"site": "O6", "mean": -2.52, "tensor": [[-2.57, 0.41, -0.02], [0.35, -2.65, -0.85], [-0.05, -0.99, -2.34]]}]}, "ground_state": {"method": "r²SCAN+U", "program": "dft", "energy_above_hull_meV_per_atom": 45, "magnetic_order": "ferromagnetic"}, "notes_on_the_results": {"notes": ["Where the gap without exact exchange is narrow or closed, as it is here, HSE06's electronic permittivity can be far off."]}, "run_times": {"this_property": ["HSE06 single point (10 atoms, 80 k-points, spin-polarised): 2.0 min on 16 vCPUs (AMD EPYC).", "HSE06 DFPT permittivity and Born charges with their ground state (10 atoms, 80 k-points, further k-points of its own for the field's response, spin-polarised): 4.8 min on 16 vCPUs (AMD EPYC).", "Together these used 1.8 vCPU-hours."]}}